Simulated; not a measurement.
{"material": "amorphous Al₆₄Y₃₆ oxide", "nominal_atomic_percent": {"Al": 25.6, "O": 60.0, "Y": 14.4}, "how_its_cells_were_made": "The learned potential PET-MAD-S 1.6 cooled 6 melts of about 100 atoms (starting temperature 3400 to 4100 K) at 76 to 91 K/ps, with its pressure corrected to DFT's, to 45% of their starting temperature, and then to 300 K in a few ps. VASP, in r²SCAN+rVV10 without spin, then relaxed each glass's atoms and volume at 0 K. Springs kept the hot anions from pairing. So fast a quench leaves more disorder than a real glass has, and the composition may really crystallise or unmix.", "cell": "Number 5 of 6. One cell's values scatter about the glass's.", "atoms_in_the_cell": {"Al": 26, "O": 60, "Y": 14}, "structure": {"method": "A learned potential's quench, last relaxed in r²SCAN+rVV10 by our DFT code.", "cubic_cell_side_angstrom": 10.694, "positions_angstrom": {"Al": [[1.55, 3.67, 2.21], [2.24, 2.2, 10.02], [6.23, 3.18, 1.0], [8.92, 4.41, 1.94], [1.4, 7.46, 10.6], [10.6, 0.17, 9.0], [0.13, 3.34, 8.14], [2.99, 3.91, 6.81], [7.7, 9.9, 10.18], [0.49, 0.87, 3.69], [2.1, 5.07, 10.27], [3.89, 5.06, 1.6], [5.22, 4.79, 9.38], [5.89, 10.66, 1.81], [8.25, 4.65, 7.71], [3.06, 10.52, 9.16], [2.6, 6.91, 6.02], [4.06, 7.52, 8.97], [9.87, 10.15, 6.03], [5.75, 0.25, 4.95], [7.42, 5.43, 4.45], [8.1, 1.93, 6.09], [9.48, 5.64, 10.05], [7.13, 7.06, 8.99], [6.8, 9.95, 7.18], [1.2, 8.84, 7.93]], "O": [[10.36, 9.7, 7.65], [10.11, 1.73, 8.39], [8.06, 3.0, 1.13], [9.67, 8.53, 2.26], [10.02, 4.5, 7.01], [3.98, 2.69, 5.98], [0.43, 6.02, 10.29], [9.3, 4.02, 9.31], [7.47, 8.19, 10.36], [5.38, 0.33, 6.77], [5.7, 5.25, 4.89], [0.86, 8.82, 9.66], [9.36, 2.34, 4.99], [1.63, 10.5, 2.81], [5.59, 2.03, 2.18], [7.96, 4.17, 3.42], [0.55, 0.25, 5.33], [9.4, 10.6, 10.25], [6.86, 8.21, 7.66], [10.52, 3.99, 2.51], [1.45, 0.56, 9.85], [1.62, 8.14, 1.5], [6.0, 8.87, 2.18], [1.46, 3.66, 9.34], [9.77, 0.6, 2.72], [1.45, 2.36, 3.77], [8.26, 0.15, 6.29], [1.91, 2.39, 1.02], [7.91, 5.72, 6.13], [2.4, 5.18, 5.81], [2.62, 7.79, 4.47], [1.2, 7.45, 6.96], [4.24, 4.21, 8.01], [6.11, 3.14, 9.92], [2.67, 6.68, 9.64], [2.35, 10.13, 7.57], [3.37, 3.76, 2.83], [3.96, 9.13, 9.52], [7.13, 0.37, 0.66], [6.75, 5.29, 8.45], [4.26, 6.76, 1.9], [3.99, 7.26, 7.15], [5.4, 6.65, 9.77], [6.78, 0.16, 3.42], [9.63, 8.65, 5.14], [7.32, 6.93, 3.61], [10.49, 6.02, 4.64], [1.49, 2.87, 6.87], [8.87, 6.51, 8.63], [4.18, 10.51, 1.39], [7.17, 0.11, 8.73], [5.72, 4.7, 1.68], [6.61, 1.99, 5.09], [3.83, 4.46, 10.55], [8.53, 5.71, 0.84], [7.63, 2.88, 7.5], [6.35, 9.23, 5.37], [2.03, 5.19, 1.37], [3.64, 1.51, 9.14], [4.09, 0.44, 4.33]], "Y": [[5.87, 7.17, 5.99], [0.25, 3.93, 5.02], [2.61, 0.91, 5.95], [6.43, 6.9, 1.39], [5.08, 3.42, 4.16], [0.51, 7.65, 3.52], [3.6, 8.66, 2.55], [3.27, 1.38, 2.45], [8.24, 2.04, 9.72], [8.08, 1.87, 3.12], [0.16, 9.95, 1.2], [5.37, 2.23, 7.86], [7.94, 8.98, 3.56], [9.79, 6.85, 6.53]]}}, "density": {"method": "The volume that VASP's r²SCAN+rVV10 gave after the learned potential's quench.", "known_error": "It was 4% from the measured density (root mean square) in 45 oxide glasses and dense films.", "g_per_cm3": 3.95}, "thermal_conductivity": {"method": "Calculated by the harmonic theory of Allen and Feldman, in r²SCAN+rVV10 without spin, by our plane-wave PAW DFT code. That relaxed the cell's atoms again at its volume, to 0.003 eV/Å, and found its force constants by perturbation theory, at 500 eV and Γ. They were interpolated to 4×4×4 wavevectors, with the long-ranged forces of the Born charges. A mode's diffusivity sums its couplings to the others by the heat flux, and we gave that sum's delta function a Gaussian's standard deviation of 1.3 meV, which is four spacings of the lower half of the modes. The modes have Bose–Einstein statistics, and the structure is frozen at every temperature. Anharmonicity, the long free paths of sound waves, any electrons' heat and a film's interfaces are left out.", "known_error": "It usually reads low, and it failed its check on films. For about 55 bulk oxide glasses at room temperature, it gave a median 0.8 of the measured value, and 0.65 to 1.1 for eight in ten. About a quarter of those were measured as diffusivities, which we multiplied by our own heat capacities. For 19 oxide and nitride films the median was 0.8 too, but that range was 0.5 to 1.6, and it predicted the changes between one laboratory's films no better than assuming none. In–Zn and In–Ga–Zn oxides read 0.45 to 0.75, and no oxide of Hf or Zr could be checked. Other temperatures are nearly unchecked, and the cold values can be much lower still, as Si₃N₄'s was at 100 K.", "at_300_k_w_per_m_k": 1.01, "along_x_y_and_z_at_300_k_w_per_m_k": [1.03, 1.07, 0.947], "by_temperature_w_per_m_k": {"100 K": 0.439, "150 K": 0.65, "200 K": 0.81, "250 K": 0.928, "300 K": 1.01, "400 K": 1.13, "500 K": 1.19, "600 K": 1.23}}, "dielectric_response": {"method": "Perturbation theory in r²SCAN+rVV10 by our DFT code, on a shifted 2×2×2 mesh, with the ions' part from the harmonic modes at Γ. One soft mode can dominate that part in a cell.", "known_error": "These weren't themselves checked against measurements. In 356 oxide cells both constants were a median 2% above those of a method in VASP, whose static constant erred by about 25% against measured oxides. That one was 1.6 to 1.8 times too high for five of nine films with much La or Zr, and only 0.4 to 0.6 of the four highest measured constants, those of Nb₂O₅, SrTa₂O₆, LaLuO₃ and a bismuth borate.", "electronic_dielectric_constant": 3.2, "static_dielectric_constant": 11.0, "mean_born_charges_e": {"Al": 2.73, "O": -2.03, "Y": 3.62}}, "run_times": ["r²SCAN+rVV10 relaxation, perturbation theory with a field and Allen–Feldman sums in our DFT code (100 atoms): 458 s on 16 vCPUs (AMD EPYC)."]}